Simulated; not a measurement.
{"film": "hydrogenated amorphous silicon, with 10% H", "gas": "CO", "method": "Plane-wave PAW DFT in VASP 6.6.1, at Γ, in fixed periodic cells with one neutral molecule or atom of the gas. The learned potential PET-MAD-S 1.6, with D3, proposed the sites and paths, and chose the optimiser's steps. Any structure here was then relaxed on r²SCAN+rVV10's own forces, with a cutoff of 400 eV and VASP's standard PAW datasets for most non-metals. Those settings also gave the vibrations, and leave multiple bonds such as N₂'s about 1% too long. Energies are single points at those structures, with more accurate datasets and a cutoff of 600 eV, in r²SCAN+rVV10, rev-vdW-DF2, PBE0-D3(BJ) and r²SCAN. The last lacks long-range dispersion, and any of them may prefer another site or path than the first's. Spin is assumed to be absent. Energies have no zero-point or thermal term, unless they say so.", "cells": "The film is modelled by 6 periodic cells, with no surface, which were chosen from 20 for a low energy, a wide gap and few dangling bonds. First learned NEP potentials quenched them from the melt at a median of about 20 K/ps and a chosen density, with springs against gas molecules, and the learned PET-MAD-S 1.6 annealed those. r²SCAN, in an earlier build of our DFT code, then aged each by keeping whichever of over 100 local disturbances lowered it, and r²SCAN+rVV10 relaxed it to zero stress. This case tried 5 of them, with their atoms relaxed again in VASP.", "check_against_measurements": "This case has no verdict of its own. r²SCAN+rVV10's medians, with zero-point energy, were compared with measurements by marks that were set beforehand. Plain, melt-quenched amorphous SiO₂ passes, against silica glass. For He, Ne, H₂, O₂, Ar and N₂ the barriers to diffusion are off by 0.11 eV (14%) on average, and the permeabilities, at 200 to 1,000 °C, by a factor of 5. With Kr too, the permeabilities' activation energies are off by 0.16 eV (19%). Ar's barriers are too high, and O₂'s and N₂'s too low. SiO₂ of ordinary density that was built by bond switching is too open: its permeabilities are about 30 times too high, and their activation energies just miss their mark of 25%. A looser set of four barriers to diffusion, whose real films may differ from these cells, is off by 44%, and misses its mark of 35%. He's in amorphous ZrSiO₄ is within 1%, and water's is too low by under 10% in SiO₂ and by about a quarter in porous SiCOH, but H₂'s in hydrogenated carbon is six times too high. Against membranes that probably have pores or defects, with no mark, the activation energies of He and H₂ in SiC:H are six to eight times too high, and in the most methylated SiCOH, He's is about 20% too high and CO₂'s a third of the measured one. So a deposited film may pass a gas far more easily than these cells do.", "known_errors": "These are of the barrier to permeation in r²SCAN+rVV10, with percentages of the values' mean size. A case's cells scatter by 0.42 eV (37%) on average, as a standard deviation, so a median of five is itself rough. In cells of 22 films, nearly all of light elements, eight k-points or single points in a second code (our DFT code) each moved it by under 0.01 eV (under 1%) on average. Relaxing at the final settings moved it by 0.02 eV (1%), mostly through one cell that fell by a fifth. In the learned potential, eight copies of the cell with one molecule lowered it by 0.04 eV (3%) on average, and by up to 0.12 eV, in the 20 that converged. A harder search from another seed gave the same value, to 0.03 eV, in 24 of 28 cells, a lower one in two, a higher one in one, and no path in one. ", "film_alone": {"atoms_in_a_cell": {"H": 12, "Si": 108}, "density_g_per_cm3": 2.16, "median_gap_at_Γ_eV": {"r²SCAN+rVV10": 1.17, "rev-vdW-DF2": 1.01, "PBE0-D3(BJ)": 2.23, "r²SCAN": 1.18}}, "definitions": "A cell's path is the lowest that was found on which the gas can go on without end, in any one direction, through the periodic film. A window is a narrow place between two voids, and a top is a maximum of the energy along a path. The barrier to permeation is the highest top's energy minus the free gas's, and is negative where the whole path lies below that. The barrier to diffusion is that top's energy minus the cell's lowest site's, for a gas that has come to equilibrium among the sites. The gas has to stay whole, with no new covalent bond, though it may bind to a metal's ion, and H₂O, NH₃, HF and H₂ to any cation. Nothing here includes pinholes, cracks, grain boundaries, pores wider than a cell or transport after a reaction, any of which can carry far more in a real film. The potential searched the windows, dropping any hop in which the gas reacts, and it alone shows that a path joins up. DFT converged those of its tops that could be the highest, and their rivals, and then relaxed to both sides of the highest. A ring is a loop of the film's bonds at that top. The gas is followed in straight lines from the top to the minima on both sides, and may cross the smallest ring well before or after the top, which counts only if that ring is still whole. A larger ring is also named if one was found around the gas at the top. A top's lowest vibration is taken for the one along the path, and is left out. The gas's vibrations are harmonic, with the film held. One whose force constant is negative or under 0.05 eV/Å² is listed as soft, and is raised to that wherever it's used. The film's strain energy is that of its atoms as they stand, with the gas taken away, minus the relaxed film's. Two of the film's atoms count as bonded up to 0.33 Å beyond their covalent radii's sum, but not a metal to a metal, Si or Ge, nor two cations that only share an edge. A bond is listed as broken or made only if their distance also changes by more than 0.5 Å.", "cells_with_a_value": 2, "doubts": ["Some of these results are doubtful; see the notes after them."], "median_barrier_to_permeation_eV": {"r²SCAN+rVV10": 1.85, "rev-vdW-DF2": 1.75, "PBE0-D3(BJ)": 1.76, "r²SCAN": 2.11}, "methods_with_dispersion_agree_on_that": {"on_the_sign": true, "spread_eV": 0.1, "as_a_percent_of_r²SCAN+rVV10's": 5}, "median_barrier_to_diffusion_eV": {"r²SCAN+rVV10": 1.72, "rev-vdW-DF2": 1.66, "PBE0-D3(BJ)": 1.69, "r²SCAN": 1.71}, "r²SCAN+rVV10's_medians_with_the_gas's_zero-point_energy_eV": {"permeation": 1.9, "diffusion": 1.73}, "rough_permeability": {"about": "By transition-state theory at each cell's highest top alone: (kT/h) × (q_top/q_gas) × exp(−E/kT) × L²/(3V) ÷ RT. E is the barrier to permeation with no zero-point energy, L the path's repeat and V the cell's volume. q_top is the partition function of the gas's vibrations there, less the lowest, and q_gas the free ideal gas's in a unit volume, both from the bottoms of their wells. Every method takes r²SCAN+rVV10's vibrations. For a dilute gas, the flux through a film is this times the difference in pressure, divided by the thickness. It leaves out other paths and tops, tunnelling, the film's own motion and any change in the film on heating. It's therefore uncertain by a power of ten at best, and by many where the barrier is high, the film is cold or the cells differ.", "median_log10_of_mol_per_m_s_Pa": {"25 °C": {"r²SCAN+rVV10": -47.7, "rev-vdW-DF2": -46.1, "PBE0-D3(BJ)": -46.1, "r²SCAN": -52.1}, "200 °C": {"r²SCAN+rVV10": -35.9, "rev-vdW-DF2": -34.8, "PBE0-D3(BJ)": -34.9, "r²SCAN": -38.6}, "400 °C": {"r²SCAN+rVV10": -29.8, "rev-vdW-DF2": -29.1, "PBE0-D3(BJ)": -29.1, "r²SCAN": -31.7}}, "r²SCAN+rVV10's_in_each_cell": {"25 °C": [-53.6, -41.9], "200 °C": [-39.6, -32.1], "400 °C": [-32.5, -27.1]}}, "by_cell": {"cell 2": {"search": "The potential tried 73 windows and relaxed 88 hops among 60 sites, in 54,758 force calls. The path repeats after 13.0 Å. DFT was run at 2 of its 4 tops, and at 10 of rival paths. It found a dip beside the highest, and so searched on beyond that.", "highest_top": {"energy_above_the_free_gas_eV": {"r²SCAN+rVV10": 2.2, "rev-vdW-DF2": 2.06, "PBE0-D3(BJ)": 2.14, "r²SCAN": 2.46}, "r²SCAN+rVV10": {"it_is": "a converged saddle", "zero-point_energy_above_the_free_gas's_eV": 0.04, "gas's_wavenumbers_per_cm": [160, 220, 290, 330, 1860], "gas's_bonds_Å": [1.168], "nearest_contacts_Å": "C···H 2.22, C···Si 2.44, O···H 2.52, C···Si 2.68, C···Si 2.72, O···Si 2.82", "gas's_Bader_charge": -0.36, "from_its_centre_to_the_untouched_film's_nearest_atom_Å": 1.27, "film's_largest_move_Å": "H 0.94", "film's_strain_energy_eV": 0.86, "film's_bonds_changed": "none", "gas's_atoms_from_its_centre_Å": "O -0.11 -0.05 -0.49; C 0.15 0.07 0.65", "film's_atoms_within_4_Å_of_that_centre": "H 0.92 -1.98 0.24; Si -0.22 2.48 0.64; Si -0.43 -2.54 0.52; H 1.84 -0.54 -2.01; Si 2.05 1.88 -0.08; Si -1.77 2.16 -1.05; Si -2.03 -2.03 -1.18; Si 2.04 0.92 -2.23; Si -3.12 0.12 -0.88; Si -1.17 -1.79 2.68; H -1.19 2.18 -2.42; H 0.94 1.41 -3.12; H 1.66 -2.82 -1.74; Si -2.01 2.16 2.28; H -1.19 0.59 -3.54; Si 3.65 0.49 0.92"}}, "barrier_to_diffusion_eV": {"r²SCAN+rVV10": 1.98, "rev-vdW-DF2": 1.92, "PBE0-D3(BJ)": 1.99, "r²SCAN": 1.96}, "the_step_across_that_top_in_r²SCAN+rVV10": {"gas's_move_Å": 1.9, "film's_largest_move_Å": 0.6, "smallest_ring_found_that_the_gas_passes_through": "Si₁₁", "top_above_the_minima_on_its_two_sides,_at_the_relaxations'_settings_eV": [0.09, 0.65]}}, "cell 4": {"search": "The potential tried 71 windows and relaxed 17 hops among 38 sites, in 14,530 force calls. The path repeats after 13.6 Å. DFT was run at 1 of its 4 tops, and at 1 of rival paths.", "highest_top": {"energy_above_the_free_gas_eV": {"r²SCAN+rVV10": 1.51, "rev-vdW-DF2": 1.45, "PBE0-D3(BJ)": 1.38, "r²SCAN": 1.77}, "r²SCAN+rVV10": {"it_is": "a converged saddle", "zero-point_energy_above_the_free_gas's_eV": 0.05, "gas's_wavenumbers_per_cm": [160, 190, 220, 290, 2080], "gas's_bonds_Å": [1.145], "nearest_contacts_Å": "C···H 1.89, O···H 2.11, O···H 2.25, C···H 2.38, O···Si 2.93, O···Si 2.97", "gas's_Bader_charge": -0.13, "from_its_centre_to_the_untouched_film's_nearest_atom_Å": 1.37, "film's_largest_move_Å": "H 0.86", "film's_strain_energy_eV": 0.84, "film's_bonds_changed": "none", "gas's_atoms_from_its_centre_Å": "O -0.45 0.10 -0.18; C 0.59 -0.13 0.24", "film's_atoms_within_4_Å_of_that_centre": "H 1.32 -0.65 -1.43; H -1.40 -1.23 1.16; H 0.14 1.97 -1.29; H 0.60 -2.47 -0.23; Si -1.33 -0.71 2.54; Si -0.33 3.02 -0.36; Si 1.56 0.01 -2.74; Si 0.51 2.69 1.87; Si -1.43 1.64 2.76; H -2.72 0.52 -2.18; Si 0.07 -3.71 -0.88; Si 2.69 1.51 2.39; H 3.02 -2.44 -0.64"}}, "barrier_to_diffusion_eV": {"r²SCAN+rVV10": 1.46, "rev-vdW-DF2": 1.39, "PBE0-D3(BJ)": 1.4, "r²SCAN": 1.47}, "the_step_across_that_top_in_r²SCAN+rVV10": {"gas's_move_Å": 5.7, "film's_largest_move_Å": 0.3, "larger_ring_found_around_the_gas_at_the_top": "Si₁₆", "top_above_the_minima_on_its_two_sides,_at_the_relaxations'_settings_eV": [1.41, 1.29]}}}, "notes_on_the_results": {"doubts": ["The gas broke up or bonded to the film in 203 of the learned potential's 906 relaxations to a site, and in r²SCAN+rVV10's runs at 1 of 27 sites and tops. Those runs are left out. Many starts force it into tight places, so that share isn't a likelihood. Such a reaction could hold it more tightly, or carry it through in another form. A path also has to go round any hop in which it reacts, which can make the barrier far higher.", "There is no value in cells 1, 3 and 5. The learned potential found no endless path on which the gas that it was shown stays whole, so DFT had none to try.", "A cell with no path may be one of the higher ones, which would leave the medians too low.", "At cell 2's highest top, the gas has taken 0.4 of an electron, so it's partly an ion, which semilocal functionals tend to favour."]}, "run_times": ["r²SCAN+rVV10 relaxation and vibrations of the free gas, in VASP (2 atoms): 667 s on 16 vCPUs (AMD EPYC).", "single points in r²SCAN+rVV10, then rev-vdW-DF2, then r²SCAN, then PBE0-D3(BJ), in VASP, 13 runs (2 to 122 atoms): 187 to 3,192 s each on 16 vCPUs (AMD EPYC, Intel Xeon).", "r²SCAN+rVV10 relaxation of the film alone, in VASP, 6 runs (120 atoms): 241 to 505 s each on 16 vCPUs (AMD EPYC, Intel Xeon).", "the search for sites and paths with the learned potential PET-MAD-S 1.6, 5 runs (122 atoms): 827 to 9,000 s each on 16 vCPUs (AMD EPYC).", "r²SCAN+rVV10 relaxation of the gas at a site, in VASP, 13 runs (122 atoms): 306 to 1,183 s each on 16 vCPUs (AMD EPYC, Intel Xeon).", "single points in r²SCAN+rVV10, in VASP, 7 runs (120 atoms): 288 to 727 s each on 16 vCPUs (AMD EPYC, Intel Xeon).", "r²SCAN+rVV10 vibrations of the gas in the held film, in VASP, 7 runs (122 atoms): 924 to 2,161 s each on 16 vCPUs (AMD EPYC, Intel Xeon).", "r²SCAN+rVV10 search for the saddle at a top, in VASP, 15 runs (122 atoms): 548 to 4,930 s each on 16 vCPUs (AMD EPYC, Intel Xeon).", "r²SCAN+rVV10 relaxations from both sides of the highest top, in VASP, 2 runs (122 atoms): 1,886 to 2,829 s each on 16 vCPUs (Intel Xeon)."]}